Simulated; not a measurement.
{"formula": "Fe5Ti3O12", "space_group": "P1", "property": "band gap", "method": {"name": "HSE06, without phonons or spin–orbit coupling", "program": "dft", "known_error": "In our tests on 44 magnetic insulators of 3d metals, HSE06 missed the measured gap, mostly an edge of absorption, by 0.7 eV on average, and was usually too wide."}, "notes": ["The least direct gap is taken within one spin.", "Coordinates of k are in the reciprocal axes of the conventional cell.", "The remaining notes are on the crystal's structure and ground state.", "r²SCAN+U can choose the wrong magnetic order, or give one to a crystal that really has none."], "structure": {"cell": {"a": 5.121, "b": 5.524, "c": 7.417, "alpha": 95.29, "beta": 90.18, "gamma": 89.54}, "sites": [["Fe", "1a", 0, 0, 0], ["Fe", "1a", 0.0013, 0.4244, 0.7967], ["Fe", "1a", 0.4942, 0.9341, 0.793], ["Fe", "1a", 0.5083, 0.9346, 0.2874], ["Fe", "1a", 1.0075, 0.428, 0.2918], ["Ti", "1a", 0.0013, 1, 0.4963], ["Ti", "1a", 0.4987, 0.5107, 0.0043], ["Ti", "1a", 0.5003, 0.5025, 0.5018], ["O", "1a", 0.1258, 0.0639, 0.2487], ["O", "1a", 0.1806, 0.3655, 0.5583], ["O", "1a", 0.1874, 0.7097, 0.906], ["O", "1a", 0.3008, 0.239, 0.914], ["O", "1a", 0.3324, 0.8609, 0.5444], ["O", "1a", 0.3805, 0.552, 0.2417], ["O", "1a", 0.6492, 0.5511, 0.7371], ["O", "1a", 0.6566, 0.8599, 0.0412], ["O", "1a", 0.6926, 0.2327, 0.4205], ["O", "1a", 0.8181, 0.7237, 0.4173], ["O", "1a", 0.8234, 0.365, 0.0385], ["O", "1a", 0.8761, 0.0647, 0.7359]], "relaxed_in": "r²SCAN+U (U = 2.5 eV on Fe and 1.4 eV on Ti)", "starting_structure": "a calculated one from the Materials Project"}, "values": {"band_gap_eV": 1.68, "gap_type": "indirect, but nearly direct", "valence_top_at": "Γ", "conduction_bottom_at": "zone-boundary point k = (0.5, 0.5, 0)", "least_direct_gap_eV": 1.7, "least_direct_gap_at": "zone-boundary point k = (0, 0, 0.5)", "sizes_of_the_largest_moments_within_atomic_spheres_μB": {"Fe": 3.97, "O": 0.12}}, "ground_state": {"method": "r²SCAN+U", "program": "dft", "energy_above_hull_meV_per_atom": 28, "band_gap_eV": 1.16, "magnetic_order": "ferrimagnetic"}, "notes_on_the_results": {"notes": ["Both edges belong to the majority spin."]}, "run_times": {"this_property": ["HSE06 single point with band energies (20 atoms, 32 k-points, bands at 2 k-points, spin-polarised): 2.2 min on 16 vCPUs (AMD EPYC)."]}}